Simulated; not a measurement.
{"series": "Wet etching by HCl, with 3 further water molecules: Si(OH)₃ bound to SiH₃ through a bridge", "what_changes": "the bridge", "about": "These values are gathered from the members' own records, and the series may have further members that aren't given here. A pair of members is compared in the methods that have both. The methods disagree on it if two put it in opposite orders, each by more than any stated margin, and it's otherwise too close to tell if one is within that margin. Signs are counted likewise. A percentage is null where the mean size is within the margin. Agreement between methods doesn't show that they're right.", "quantities": [{"quantity": "the free-energy barrier at 25 °C, in kJ/mol, as the largest rise from the separate reactants, their complex or an intermediate", "methods_and_checks": ["Each cluster is a free molecule, whose name gives the bond that breaks after a dash, or as atoms 1 and 2 of its SMILES, and one step's rate isn't a film's etch rate. The functionals' values are def2-TZVPD single points by PySCF 2.15.1, in SMD water unless another continuum is named, on B3LYP-D4's structures, which a learned potential proposed, and with B3LYP-D4's vibrations. Any CCSD(T) is Psi4 1.11's DLPNO, with MP2's correction to the basis limit and ωB97M-V's solvation. The separate reactants are the cluster alone, and the etchant with its waters, each at 1 mol/L but for water, which is pure. Every method's barrier is along the path whose top is the lowest found by ωB97M-V, though it may start from a minimum beside that path, and every method's highest free energy is on that same path, which needn't be the lowest by the other methods. These calculations missed their check against measurements. ωB97M-V's barriers are 13 kJ/mol (17%) off on average for molecules in water, and order 49 of 53 clearly different pairs rightly, but its differences are about as far off as the measured ones are large. Against films' etch rates it's 27 kJ/mol (30%) off for Si, Ge and their compounds, and 44 (54%) too low for metals' oxides. It orders only 24 of 35 clear pairs of films rightly, and wrongly makes nitride faster than silica in dilute HF, and Ge slower than Si in H₂O₂.", "The etchant's parts start together, and the cost of bringing them together from a dilute bath is left out."], "members": [{"member": "Si(OH)₃–OSiH₃", "note": "Associative. Its zero leaves out the coming together of Cl⁻ and H₃O⁺ from a dilute bath, whose free energy is +22 kJ/mol by ωB97M-V at 1 mol/L, from three waters round each. Its record lists a doubt.", "ωB97M-V": 85.3, "PBE0-D3(BJ)": 93.4, "r²SCAN-D4": 94.2, "LC-ωPBE-D3(BJ)": 89.1, "CCSD(T)": 86.9, "ωB97M-V in C-PCM": 84.4}, {"member": "Si(OH)₃–NHSiH₃", "note": "Associative. Its zero leaves out the coming together of Cl⁻ and H₃O⁺ from a dilute bath, whose free energy is +22 kJ/mol by ωB97M-V at 1 mol/L, from three waters round each.", "ωB97M-V": 44.0, "LC-ωPBE-D3(BJ)": 49.9, "CCSD(T)": 46.2}, {"member": "Si(OH)₃–N(SiH₃)₂", "note": "Direct. Its zero leaves out the coming together of Cl⁻ and H₃O⁺ from a dilute bath, whose free energy is +22 kJ/mol by ωB97M-V at 1 mol/L, from three waters round each.", "ωB97M-V": 55.0, "PBE0-D3(BJ)": 64.6, "r²SCAN-D4": 64.2, "LC-ωPBE-D3(BJ)": 59.7, "ωB97M-V in C-PCM": 50.5}]}, {"quantity": "the path's highest free energy above the separate reactants at 25 °C, in kJ/mol", "methods_and_checks": ["Each cluster is a free molecule, whose name gives the bond that breaks after a dash, or as atoms 1 and 2 of its SMILES, and one step's rate isn't a film's etch rate. The functionals' values are def2-TZVPD single points by PySCF 2.15.1, in SMD water unless another continuum is named, on B3LYP-D4's structures, which a learned potential proposed, and with B3LYP-D4's vibrations. Any CCSD(T) is Psi4 1.11's DLPNO, with MP2's correction to the basis limit and ωB97M-V's solvation. The separate reactants are the cluster alone, and the etchant with its waters, each at 1 mol/L but for water, which is pure. Every method's barrier is along the path whose top is the lowest found by ωB97M-V, though it may start from a minimum beside that path, and every method's highest free energy is on that same path, which needn't be the lowest by the other methods. These calculations missed their check against measurements. ωB97M-V's barriers are 13 kJ/mol (17%) off on average for molecules in water, and order 49 of 53 clearly different pairs rightly, but its differences are about as far off as the measured ones are large. Against films' etch rates it's 27 kJ/mol (30%) off for Si, Ge and their compounds, and 44 (54%) too low for metals' oxides. It orders only 24 of 35 clear pairs of films rightly, and wrongly makes nitride faster than silica in dilute HF, and Ge slower than Si in H₂O₂.", "The etchant's parts start together, and the cost of bringing them together from a dilute bath is left out."], "members": [{"member": "Si(OH)₃–OSiH₃", "ωB97M-V": 85.3, "PBE0-D3(BJ)": 93.4, "r²SCAN-D4": 94.2, "LC-ωPBE-D3(BJ)": 89.1, "CCSD(T)": 86.9, "ωB97M-V in C-PCM": 84.4}, {"member": "Si(OH)₃–NHSiH₃", "ωB97M-V": 40.9, "LC-ωPBE-D3(BJ)": 45.0, "CCSD(T)": 39.9}, {"member": "Si(OH)₃–N(SiH₃)₂", "ωB97M-V": 55.0, "PBE0-D3(BJ)": 64.6, "r²SCAN-D4": 64.2, "LC-ωPBE-D3(BJ)": 59.7, "ωB97M-V in C-PCM": 50.5}]}, {"quantity": "the free energy of the whole reaction with the neutral reagent, between separate molecules with no explicit water at 25 °C, in kJ/mol", "methods_and_checks": ["Each cluster is a free molecule, whose name gives the bond that breaks after a dash, or as atoms 1 and 2 of its SMILES, and one step's rate isn't a film's etch rate. The functionals' values are def2-TZVPD single points by PySCF 2.15.1, in SMD water unless another continuum is named, on B3LYP-D4's structures, which a learned potential proposed, and with B3LYP-D4's vibrations. Any CCSD(T) is Psi4 1.11's DLPNO, with MP2's correction to the basis limit and ωB97M-V's solvation. The separate reactants are the cluster alone, and the etchant with its waters, each at 1 mol/L but for water, which is pure.", "Against eight measured equilibria, ωB97M-V's net reactions are 28 kJ/mol (109%) too favourable for the four in which HF replaces a borate's OH, and 6 (47%) off on average for the rest."], "members": [{"member": "Si(OH)₃–OSiH₃", "ωB97M-V": 14.4, "PBE0-D3(BJ)": 9.7, "r²SCAN-D4": 13.2, "LC-ωPBE-D3(BJ)": 14.6, "CCSD(T)": 17.4, "ωB97M-V in C-PCM": 20.6}, {"member": "Si(OH)₃–NHSiH₃", "ωB97M-V": -27.7, "PBE0-D3(BJ)": -30.5, "r²SCAN-D4": -31.1, "LC-ωPBE-D3(BJ)": -25.6, "CCSD(T)": -26.1, "ωB97M-V in C-PCM": -26.3}, {"member": "Si(OH)₃–N(SiH₃)₂", "ωB97M-V": -29.9, "PBE0-D3(BJ)": -32.6, "r²SCAN-D4": -33.7, "LC-ωPBE-D3(BJ)": -26.2, "CCSD(T)": -29.1, "ωB97M-V in C-PCM": -26.8}], "agreement": {"margin": 4.0, "all methods": {"on_each_member's_sign": {"agree": 3, "disagree": 0}, "on_each_pair's_order": {"agree": 2, "disagree": 0, "too_close_to_tell": 1}}, "PBE0-D3(BJ) against ωB97M-V": {"on_each_member's_sign": {"agree": 3, "disagree": 0}, "on_each_pair's_order": {"agree": 2, "disagree": 0, "too_close_to_tell": 1}, "mean_difference": -3.4, "mean_absolute_difference_as_percent_of_the_mean_size": 14.2, "mean_absolute_difference_in_changes_between_members_as_percent_of_their_mean_size": 4.5}, "r²SCAN-D4 against ωB97M-V": {"on_each_member's_sign": {"agree": 3, "disagree": 0}, "on_each_pair's_order": {"agree": 2, "disagree": 0, "too_close_to_tell": 1}, "mean_difference": -2.8, "mean_absolute_difference_as_percent_of_the_mean_size": 11.7, "mean_absolute_difference_in_changes_between_members_as_percent_of_their_mean_size": 5.9}, "LC-ωPBE-D3(BJ) against ωB97M-V": {"on_each_member's_sign": {"agree": 3, "disagree": 0}, "on_each_pair's_order": {"agree": 2, "disagree": 0, "too_close_to_tell": 1}, "mean_difference": 2.0, "mean_absolute_difference_as_percent_of_the_mean_size": 8.3, "mean_absolute_difference_in_changes_between_members_as_percent_of_their_mean_size": 7.9}, "CCSD(T) against ωB97M-V": {"on_each_member's_sign": {"agree": 3, "disagree": 0}, "on_each_pair's_order": {"agree": 2, "disagree": 0, "too_close_to_tell": 1}, "mean_difference": 1.8, "mean_absolute_difference_as_percent_of_the_mean_size": 7.5, "mean_absolute_difference_in_changes_between_members_as_percent_of_their_mean_size": 5.0}, "ωB97M-V in C-PCM against ωB97M-V": {"on_each_member's_sign": {"agree": 3, "disagree": 0}, "on_each_pair's_order": {"agree": 2, "disagree": 0, "too_close_to_tell": 1}, "mean_difference": 3.57, "mean_absolute_difference_as_percent_of_the_mean_size": 14.9, "mean_absolute_difference_in_changes_between_members_as_percent_of_their_mean_size": 10.8}}}]}